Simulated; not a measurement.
{"formula": "Cr(N2H5)2(SO4)2", "space_group": "P-1", "property": "magnetic ground state among collinear orders", "method": {"name": "r²SCAN+rVV10", "program": "dft", "known_error": "On insulators without a U in our tests, it told rightly whether a magnet has a net moment or is an antiferromagnet in 124 of 135, missed measured ordered moments by 0.4 μB on average, and gave an order to 9 of 22 that really have none. Its competing phases and elements may have used any of our builds. Put on one zero, their energies agreed within 0.13 meV per atom in nine of ten, but about one magnetic run in fifty ended in another state."}, "notes": ["The moments are spins alone, and a site's is that within a sphere whose radius is about 0.4 of its atom's shortest bond.", "Without a U, the gap in r²SCAN+rVV10 of a compound with moments on an open d shell can be several times too narrow."], "caution": "Some of these results are doubtful; see the notes after them.", "values": {"magnetic_order": "antiferromagnetic", "kind_of_order_is_decided_in_this_method": true, "net_moment_μB_per_formula_unit": 0.0, "site_moments_μB": {"Cr": [3.11, -3.11]}, "list_of_orders": [{"order": "the ground state's order (spins opposed in all of the Cr–Cr pairs at 5.47 Å, all at 5.62 Å and none at 7.18 Å)", "energy_meV_per_magnetic_atom": -1.9}, {"order": "spins opposed in all of the Cr–Cr pairs at 5.47 Å, all at 5.62 Å and all at 7.18 Å", "energy_meV_per_magnetic_atom": -1.9}, {"order": "spins opposed in all of the Cr–Cr pairs at 5.47 Å, none at 5.62 Å and none at 7.18 Å", "energy_meV_per_magnetic_atom": -1.8}, {"order": "spins opposed in all of the Cr–Cr pairs at 5.47 Å, none at 5.62 Å and all at 7.18 Å", "energy_meV_per_magnetic_atom": -1.8}, {"order": "parallel spins", "energy_meV_per_magnetic_atom": 0}]}, "structure": {"cell": {"a": 5.473, "b": 5.623, "c": 7.176, "alpha": 92.65, "beta": 103.06, "gamma": 97.25}, "sites": [["Cr", "1a", 0, 0, 0], ["N", "2i", 0.0738, 0.8249, 0.2579], ["N", "2i", 0.2769, 0.6803, 0.279], ["H", "2i", 0.083, 0.2872, 0.7256], ["H", "2i", 0.1238, 0.9413, 0.3784], ["H", "2i", 0.2456, 0.5574, 0.1632], ["H", "2i", 0.2929, 0.5936, 0.4053], ["H", "2i", 0.4442, 0.7954, 0.2866], ["S", "2i", 0.3412, 0.7417, 0.7731], ["O", "2i", 0.1307, 0.7241, 0.8782], ["O", "2i", 0.2938, 0.5212, 0.6413], ["O", "2i", 0.3283, 0.9553, 0.6603], ["O", "2i", 0.4131, 0.2443, 0.0887]], "relaxed_in": "r²SCAN+rVV10", "starting_structure": "a measured one from the Crystallography Open Database"}, "ground_state": {"method": "r²SCAN+rVV10", "program": "dft", "energy_above_hull_meV_per_atom": 143}, "notes_on_the_results": {"notes": ["By their coarse meshes of k-points, the list's energies can be several meV off.", "Spins are opposed in all of the Cr–Cr pairs at 5.47 Å and in all at 5.62 Å. The spins form alternating (1 −1 0) layers, 4.1 Å apart.", "This is the lowest state found from eight collinear starts. The list's distances and energies, per Cr, are from rougher runs with fewer k-points, on the structure relaxed from parallel spins. With the full k-points, and relaxed only where that promised a gain, this state lies 1.9 meV per Cr below parallel spins. Relaxing this order promised next to no gain, so its structure is the one to which the parallel start relaxed. The list leaves out further states, from −0.1 up.", "Other spin states of Cr were relaxed from the one that is given, of a net 4 μB per Cr, with any net moment held. They kept its symmetry, so another distortion could lower them. The state of 2 μB lies 802 meV per Cr higher. Removing the spin costs 2.9 eV with no atom moved, so that wasn't relaxed."]}}